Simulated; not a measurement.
{"subject": "Diffusion of one Na adatom on diamond(111), with one H on each top C atom", "series": ["Adatoms on diamond(111), with one H on each top C atom, in which the adatom changes"], "substrate": "The cell has C₉₆H₃₂ and one adatom, in 10.06 × 10.06 Å at 120°, and is 22.3 Å high. The slab was cut from the bulk crystal, with 3 bilayers and an H-capped back. The lowest bilayer and its H are held. Its lattice constants are r²SCAN+rVV10's. The clean slab was relaxed in each semilocal method, also from one random shake, which found nothing lower by over 0.02 eV.", "method": {"r²SCAN+rVV10": "Plane-wave PAW in the DFT code, with a cutoff of 510 eV (the middle of a smooth one), 2 × 2 k-points centred on Γ, Gaussian smearing of 0.01 eV extrapolated to zero, and a dipole correction. Spin is collinear, with a free moment. Each site and saddle is converged to 0.03 eV/Å on DFT's own forces, and each saddle's DFT curvature along its path is negative or nearly zero, unless a doubt says otherwise. Forces had an SCF tolerance of 1e-6 eV an atom, which is looser than the default. Each energy had the default, and the program's search for lower electronic states.", "rev-vdW-DF2": "Converged in the same way in the same cell, with a cutoff of 510 eV. r²SCAN+rVV10's points didn't give its barriers, so it had a search of its own, from those paths.", "PBEsol": "Converged in the same way in the same cell, with a cutoff of 510 eV. r²SCAN+rVV10's points didn't give its barriers, so it had a search of its own, from those paths.", "HSE06+D3(BJ)": "Single points on r²SCAN+rVV10's structures, at 510 eV, with the search for lower electronic states. D3 has its published weights, under which its coefficients can jump along a path, so the barriers are HSE06's without it. Only each route's highest saddle was repeated.", "search": "The learned potential PET-MAD-S v1.6.0, corrected to this case's 73 r²SCAN+rVV10 points, proposed the structures. From 6 unlike places it found 5 sites and traced 3 paths between sites. Exchange with the surface's atoms isn't covered. Every energy here is DFT's, but which sites a saddle joins, and the stability of each point in other directions, rest on that corrected potential. Two uncorrected potentials also relaxed starts on and between the surface's caps. DFT tried 4 proposals of theirs, which gave no site under the lowest until then. Routes that stop at a minimum beneath the surface weren't sought.", "left_out": "The energies have no zero-point or thermal part, and no spin–orbit coupling. The cell is neutral, and the surface has no defects but those named."}, "known_errors": ["Against 87 measured barriers on flat faces, mostly of metals, r²SCAN+rVV10's median error is 26% (0.08 eV), more often too high than too low, which misses our mark of 20%. Between cases that share an adatom or a substrate and differ by over 0.1 eV, it has the right order in 169 of 186 pairs, with a mean error of 47% of the mean difference. The measurements have errors too, and those of different laboratories sometimes differ severalfold. Only 9 of them aren't on metals (Ge(001), Si(001), TiO2(110), graphene), and there the median error is 31% (0.09 eV), or 26% in PBEsol.", "Against 26 measured adsorption energies of metal atoms, nearly all on metals, r²SCAN+rVV10's median error is 26% (0.53 eV; always guessing the measured median gives 15%), and it binds too strongly in 21. That misses our mark of 10%.", "A harder search from other starts, begun on another potential, was made for 19 random cases of this sort (4 slower ones, on the less symmetric faces above all, had not ended, and may do worse). It changed 1 of 18 barriers by over 0.03 eV (+0.12 eV), and 3 more had a value in only one of the searches. Rearranged structures are only met by chance, and it met one over 0.1 eV below the usual search's lowest in 4 of those cases. In one its lowest site was 0.1 eV (3%) lower.", "Thicker or wider slabs of this sort weren't tried with an adatom."], "meanings": "An adsorption energy is from the clean slab and the free atom, and is negative where the atom binds. A barrier for hopping is the highest saddle on the lowest route that was found from the adatom's lowest site to a copy of it, less that site's energy. A structure counts as rearranged, and not as a site, if an atom of the slab has left its place, or if the adatom lies over 2 Å below where it would touch the slab from above (by covalent radii). Hydrogen isn't counted in that height, and at a site the hydrogens may have turned, and one may have left its atom, by up to 4.2 Å.", "doubts": ["Some of these results are doubtful; see the notes after them."], "energies_eV": {"barrier for hopping, in the easiest direction": {"r²SCAN+rVV10": 0.001, "HSE06": 0.005}, "adsorption energy": {"r²SCAN+rVV10": -0.166, "rev-vdW-DF2": -0.156, "PBEsol": -0.075, "HSE06+D3(BJ)": -0.295}, "adsorption energy in a structure with a surface bond to H opened": {"r²SCAN+rVV10": 1.928, "rev-vdW-DF2": 1.942, "PBEsol": 2.069}}, "not_found": ["rev-vdW-DF2 has no barrier for hopping in the easiest direction, as it puts the saddle's structure 0.001 eV below the site's.", "PBEsol has no barrier for hopping in the easiest direction, as it puts the saddle's structure 0.001 eV below the site's."], "agreement_between_methods": ["The barrier for hopping spans 0.004 eV among these 2 methods.", "The adsorption energy spans 0.220 eV among these 4 methods, or 127% of their mean size.", "The adsorption energy in a structure with a surface bond to H opened spans 0.141 eV among these 3 methods, or 7% of their mean size.", "They agree on the sign of each energy that more than one of them gives."], "rates_per_second": {"about": "At 25, 100, 250 and 400 °C, for crossing one copy of that saddle from the site that its barrier counts from, by transition-state theory with no tunnelling or recrossing. The prefactors haven't been checked against measurements, and an error of 0.1 eV in a barrier changes a rate 49-fold at 25 °C and 5.6-fold at 400 °C.", "hopping, in the easiest direction": {"prefactor": "6.2e12, 7.8e12, 1.1e13, 1.4e13 (assumed to be kT/h, so these rates may be tenfold off or more)", "note": "The barrier is under 3 kT from 25 °C in r²SCAN+rVV10 and HSE06. The motion is then no longer by separate hops, and the rate is only a scale.", "r²SCAN+rVV10": "6.0e12, 7.5e12, 1.1e13, 1.4e13", "HSE06": "5.1e12, 6.7e12, 9.8e12, 1.3e13", "fastest_over_slowest": "1.2, 1.1, 1.1, 1.1"}}, "routes_in_r²SCAN+rVV10": {"barrier for hopping, in the easiest direction": "Routes of this height span the whole plane. On the corrected potential one of them has 2 moves, of 1.4 and 1.4 Å, and advances by (1.2, -2.2) Å."}, "sites_and_saddles_in_r²SCAN+rVV10": {"lowest site": {"nearest_neighbours_A": "2 H at 3.36, 1 H at 3.37, 3 H at 4.20", "height_over_the_clean_slab's_outermost_atom_A": 3.03, "most_displaced_atom_of_the_slab": "C, by 0.00 Å", "adatom's_Bader_charge_e": 0.1, "adatom's_Hirshfeld_moment_muB": 0.83, "cell's_moment_muB": 1.0, "highest_filled_and_lowest_empty_level_at_the_sampled_k_points_from_the_vacuum_eV": {"r²SCAN+rVV10": [-3.1, -1.98], "HSE06+D3(BJ)": [-3.22, -1.87]}, "atoms_around_the_adatom_A": "Na 0.00 0.00 0.00; H 0.00 -1.45 -3.04; H -1.26 0.73 -3.04; H 1.26 0.73 -3.04; H -2.51 -1.45 -3.03; H 2.52 -1.45 -3.03; H 0.00 2.91 -3.03"}, "saddle of the hop": {"energy_over_the_lowest_site_eV": 0.001, "nearest_neighbours_A": "1 H at 3.11, 2 H at 3.38, 1 H at 3.99, 1 H at 4.00", "height_over_the_clean_slab's_outermost_atom_A": 2.92, "most_displaced_atom_of_the_slab": "C, by 0.00 Å", "adatom's_Bader_charge_e": 0.1, "adatom's_Hirshfeld_moment_muB": 0.82, "cell's_moment_muB": 1.0, "highest_filled_and_lowest_empty_level_at_the_sampled_k_points_from_the_vacuum_eV": {"r²SCAN+rVV10": [-3.11, -2.0], "HSE06+D3(BJ)": [-3.22, -1.89]}, "adatom's_rough_share_of_the_motion_along_the_path": 1.0, "atoms_around_the_adatom_A": "Na 0.00 0.00 0.00; H -0.91 0.51 -2.93; H 1.61 0.51 -2.93; H 0.35 -1.67 -2.92; H 0.35 2.69 -2.92; H -2.17 -1.67 -2.92; C -0.91 0.51 -4.03"}, "structure with a surface bond to H opened": {"found": "Apart from the search, by a relaxation that began with the atom inside such a bond. Here one C–H bond has gone from 1.10 to 3.78 Å, with that H 1.96 Å from the adatom. Any other method relaxed this structure.", "nearest_neighbours_A": "1 H at 1.96, 1 C at 2.66", "height_over_the_clean_slab's_outermost_atom_A": 1.46, "most_displaced_atom_of_the_slab": "H, by 2.77 Å, with its neighbours 1 Na at 1.96 Å", "adatom's_Hirshfeld_moment_muB": 0.03, "atoms_around_the_adatom_A": "Na 0.00 0.00 0.00; H 1.57 0.93 0.71; C 0.10 0.06 -2.65; H -1.18 -2.14 -1.46; H -2.44 0.05 -1.46; H 1.37 -2.13 -1.46; H -1.16 2.26 -1.46; H 2.62 0.07 -1.45; H 1.37 2.24 -1.45; C 0.10 -1.39 -3.04; C -1.16 0.78 -3.04; C 1.35 0.78 -3.03; C -1.16 -2.12 -2.56; C -2.42 0.06 -2.56; C 1.36 -2.12 -2.56; C -1.16 2.24 -2.56; C 2.62 0.06 -2.56; C 1.35 2.24 -2.56; C -2.42 -1.40 -3.05"}}, "in_the_other_searches": {"rev-vdW-DF2": {"lowest site": {"nearest_neighbours_A": "2 H at 3.36, 1 H at 3.37, 3 H at 4.20", "size_of_the_adatom's_moment_muB": 0.82}, "saddle of the easiest hop": {"nearest_neighbours_A": "1 H at 3.11, 2 H at 3.38, 1 H at 3.99, 1 H at 4.00", "size_of_the_adatom's_moment_muB": 0.81}}, "PBEsol": {"lowest site": {"nearest_neighbours_A": "3 H at 3.34, 3 H at 4.18", "size_of_the_adatom's_moment_muB": 0.83}, "saddle of the easiest hop": {"nearest_neighbours_A": "1 H at 3.10, 2 H at 3.37, 1 H at 3.99, 1 H at 4.00", "size_of_the_adatom's_moment_muB": 0.82}}}, "clean_surface": {"band_edges_on_a_Γ_centred_3x3_mesh_from_the_vacuum_eV": {"r²SCAN+rVV10": [-3.81, -0.71], "HSE06+D3(BJ)": [-4.24, -0.72]}, "the_same_at_the_k_points_of_the_adatom's_runs,_which_can_miss_the_edges": {"r²SCAN+rVV10": [-3.81, -0.7], "HSE06+D3(BJ)": [-4.24, -0.72]}}, "free_atom": {"moment_muB": {"r²SCAN+rVV10": 1.0, "rev-vdW-DF2": 1.0, "PBEsol": 1.0, "HSE06+D3(BJ)": 1.0}}, "notes_on_the_results": {"doubts": ["The search's lowest site opens no bond of the surface's caps. A separate start, with the atom inside one of the surface's bonds to H, ended with one C–H bond open, 2.09 eV higher in r²SCAN+rVV10. That is only a local minimum, and other such structures, which can be far lower, weren't sought.", "A barrier this small isn't resolved, and says only that the surface is flat to within about 0.01 eV."]}, "run_times": ["r²SCAN+rVV10 relaxation of a clean slab (128 atoms): 45 s on 16 vCPUs (AMD EPYC).", "search for sites and paths on the learned potential PET-MAD-S v1.6.0 (129 atoms): 101 s on 16 vCPUs (AMD EPYC).", "r²SCAN+rVV10 single points that steer the search in the DFT code, 17 runs (129 atoms): 9 to 26 s each on one H100.", "search for sites and paths on the learned potential PET-MAD-S v1.6.0, corrected to the DFT points so far, 11 runs (129 atoms): 159 to 457 s each on 16 vCPUs (AMD EPYC, Intel Xeon).", "r²SCAN+rVV10 points that settle a minimum, and its search for lower states, in the DFT code, 10 runs (129 atoms): 28 to 130 s each on one H100.", "r²SCAN+rVV10 points that settle a saddle, and its search for lower states, in the DFT code, 3 runs (129 atoms): 43 to 121 s each on one H100.", "search for sites between the caps, on the learned potential PET-MAD-S v1.6.0 (129 atoms): 98 s on 16 vCPUs (Intel Xeon).", "search for sites between the caps, on the learned potential PET-OMat-S v1.0.0 (129 atoms): 52 s on 16 vCPUs (AMD EPYC).", "r²SCAN+rVV10 single point of a clean slab, with the search for lower states, in the DFT code (128 atoms): 45 s on 16 vCPUs (AMD EPYC).", "r²SCAN+rVV10 states of a free atom in the DFT code (1 atoms): 128 s on 8 vCPUs (Intel Xeon).", "r²SCAN+rVV10 single point of a clean slab, for its band edges, in the DFT code (128 atoms): 9 s on one H200.", "rev-vdW-DF2 relaxation of a clean slab, 2 runs (128 atoms): 20 to 63 s each on 16 vCPUs (AMD EPYC).", "rev-vdW-DF2 points that settle a minimum, and its search for lower states, in the DFT code, 4 runs (129 atoms): 22 to 49 s each on one H100.", "PBEsol relaxation of a clean slab, 2 runs (128 atoms): 10 to 36 s each on 16 vCPUs (AMD EPYC).", "PBEsol points that settle a minimum, and its search for lower states, in the DFT code, 4 runs (129 atoms): 22 to 43 s each on one H100.", "r²SCAN+rVV10 single points for the adatom's vibrations in the DFT code, 2 runs (129 atoms): 19 to 30 s each on one H100.", "rev-vdW-DF2 single point of a clean slab, with the search for lower states, in the DFT code (128 atoms): 54 s on 16 vCPUs (AMD EPYC).", "rev-vdW-DF2 states of a free atom in the DFT code (1 atoms): 24 s on 8 vCPUs (AMD EPYC).", "rev-vdW-DF2 points that settle a saddle, and its search for lower states, in the DFT code (129 atoms): 26 s on one H100.", "rev-vdW-DF2 single points that steer the search in the DFT code, 3 runs (129 atoms): 10 to 18 s each on one H100.", "PBEsol single point of a clean slab, with the search for lower states, in the DFT code (128 atoms): 37 s on 16 vCPUs (AMD EPYC).", "PBEsol states of a free atom in the DFT code (1 atoms): 26 s on 8 vCPUs (Intel Xeon).", "PBEsol points that settle a saddle, and its search for lower states, in the DFT code (129 atoms): 33 s on one H100.", "PBEsol single points that steer the search in the DFT code, 3 runs (129 atoms): 10 s each on one H100.", "HSE06+D3(BJ) single point of a clean slab, with the search for lower states, in the DFT code (128 atoms): 29 s on one H200.", "HSE06+D3(BJ) states of a free atom in the DFT code (1 atoms): 64 s on 8 vCPUs (Intel Xeon).", "HSE06+D3(BJ) single point of a clean slab, for its band edges, in the DFT code (128 atoms): 12 s on one H200.", "HSE06+D3(BJ) single points, with the search for lower states, in the DFT code (129 atoms): 46 s on one H100."]}